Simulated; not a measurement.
{"formula": "Be2C", "space_group": "Fm-3m", "property": "relaxed structure and ground state", "method": {"name": "vdW-DF3-opt2", "program": "VASP 6.6.1", "in_general": "The crystal is relaxed with density functional theory in VASP, a plane-wave PAW code, using vdW-DF3-opt2, a nonlocal van der Waals functional, with spin. DFT starts from a learned potential's guess (PET-MAD or PET-OMat) where that lies near the starting structure, and from the starting structure too where the guess goes far. A few collinear magnetic orders are tried wherever a moment survives, and the relaxation keeps the starting symmetry unless such an order lowers it. All this is at 0 K, for perfectly ordered crystals, without zero-point energy, spin–orbit coupling or a Hubbard U. VASP gives the energies, forces and stresses, and our own optimiser moves the atoms and the cell, with the stress corrected for the finite cutoff."}, "structure": {"cell": {"a": 4.315}, "sites": [["Be", "8c", 0.25, 0.25, 0.25], ["C", "4a", 0, 0, 0]], "relaxed_in": "vdW-DF3-opt2", "starting_structure": "a measured one from the Crystallography Open Database", "before_relaxation": {"space_group": "Fm-3m", "cell": {"a": 4.33}, "sites": [["Be", "8c", 0.25, 0.25, 0.25], ["C", "4a", 0, 0, 0]]}}, "values": {"volume_Å3_per_atom": 6.7, "density_g_per_cm3": 2.48, "formation_energy_eV_per_atom": -0.303, "band_gap_eV": 1.25, "least_direct_gap_eV": 4.15, "magnetic_order": "none"}, "measured": ["Measured at an unlisted temperature: a = 4.330 Å (Wyckoff, Crystal Structures, volume 1, 1963; COD 9009053). The relaxed volume is 1.0% smaller."], "notes_on_the_results": {"notes": ["Relaxed Be₂C: space group Fm-3m, 3 atoms in the primitive cell, 6.70 Å³ per atom, 2.48 g/cm³", "Neighbours: Be has 4 C at 1.87 Å [BeC₄ tetrahedron]. C has 8 Be at 1.87 Å [CBe₈ cube]. The shortest Be–Be distance is 2.16 Å.", "Formation energy: −0.303 eV per atom, from hcp Be (space group P6_3/mmc) and graphite (space group P6_3/mmc).", "Magnetism: no moments survive from a start with parallel spins.", "Band gap (vdW-DF3-opt2): 1.25 eV, indirect, from Γ to X. The least direct gap is 4.15 eV, at Γ."]}, "run_times": {"this_calculation": ["VASP, vdW-DF3-opt2 single point, 2 runs (3 atoms): 9 s (10×10×10 k-mesh) and 11 s (6×6×6 k-mesh, spin-polarised, light settings) on 16 vCPUs (Intel Xeon).", "The learned potential PET-OMat, finite-difference Hessian to precondition DFT's relaxation (3 atoms): 10 s on 4 vCPUs (AMD EPYC).", "VASP, vdW-DF3-opt2 relaxation (3 atoms, 6×6×6 k-mesh, 3 steps): 12 s on 16 vCPUs (Intel Xeon).", "VASP, vdW-DF3-opt2 single point with band energies (3 atoms, 432 k-points, bands at 142 k-points): 18 s on 16 vCPUs (Intel Xeon).", "Together these used 14 vCPU-minutes."]}}